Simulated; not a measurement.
{"formula": "SrWO4", "space_group": "I4_1/a", "property": "the optical frequencies, with the atoms that move in each", "method": {"name": "lattice dynamics at Γ, starting from the crystal as relaxed in BEEF-vdW", "program": "VASP 6.6.1", "run_in": "BEEF-vdW", "as_run": ["VASP calculated the vibrations at Γ from displacements in BEEF-vdW, for the relaxed crystal."], "in_general": "The harmonic frequencies at the zone centre of the primitive cell are calculated in the ground state's own method and magnetic order, for a metal or an insulator. They leave out the longitudinal shift, anharmonicity and the rest of the zone, so they can't show that a crystal is stable. Against 15 or more crystals' measurements, r²SCAN's and HSE06's highest frequency was typically 2 or 3% off, more if soft. Our DFT code gives the force constants, or VASP the forces on displaced atoms, from which our own scripts take them. The scripts impose the crystal's symmetry and the acoustic sum rule, and find the modes."}, "notes": ["VASP calculated the vibrations at Γ from displacements in BEEF-vdW, for the relaxed crystal."], "structure": {"origin_choice": 2, "cell": {"a": 5.514, "c": 12.251}, "sites": [["Sr", "4a", 0, 0.25, 0.125], ["W", "4b", 0, 0.25, 0.625], ["O", "16f", 0.1341, 0.0128, 0.7059]], "relaxed_in": "BEEF-vdW", "starting_structure": "a calculated one from the Materials Project"}, "values": {"lowest_optical_vibration_at_Γ_in_cm⁻¹": 76, "highest_vibration_at_Γ_without_the_longitudinal_shift_in_cm⁻¹": 898}, "notes_on_the_results": {"notes": ["Optical vibrations at Γ in cm⁻¹, each with the element that has the largest share of its kinetic energy: 76 (80% W), 94 (×2, 67% W), 117 (×2, 85% Sr), 123 (72% Sr), 124 (×2, 63% Sr), 139 (×2, 81% O), 142 (94% Sr), 178 (100% O), 214 (×2, 94% O), 237 (100% O), 252 (89% O), 292 (×2, 89% O), 317 (99% O), 320 (100% O), 358 (97% O), 360 (×2, 94% O), 387 (100% O), 388 (99% O), 774 (90% O), 774 (×2, 88% O), 779 (×2, 87% O), 813 (88% O), 898 (100% O), 898 (100% O). In a polar crystal these are the transverse frequencies.", "Each element's frequency in cm⁻¹, if one of its atoms moved in every primitive cell, all in step, with the other atoms held, as a root mean square over sites and directions: Sr 119, W 294 and O 506. The root mean square of all the frequencies at Γ, with the three acoustic ones as zero, is 433 cm⁻¹."]}, "run_times": {"this_calculation": ["VASP, BEEF-vdW forces in one displaced cell for Γ phonons, 10 runs (12 atoms, 4×4×4 k-mesh): 3.9 to 7.0 min each on 16 vCPUs (AMD EPYC), summing to 55 min."]}}